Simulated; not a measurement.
{"formula": "Ba2Cr7O14", "space_group": "R-3m", "property": "band gap", "method": {"name": "HSE06, without phonons or spin–orbit coupling", "program": "The DFT code, with its own PAW data", "known_error": "In our tests on 44 magnetic insulators of 3d metals, HSE06 missed the measured gap, mostly an edge of absorption, by 0.7 eV on average, and was usually too wide."}, "notes": ["HSE06 can hold up moments and open a false gap in a compound that is really a metal, as many with one d electron or a mixed valence are.", "The remaining notes are on the crystal's structure and ground state.", "r²SCAN+U can choose the wrong magnetic order, or give one to a crystal that really has none."], "caution": "The crystal's structure or ground state is in some doubt; see the notes after the results.", "values": {"band_gap_eV": 0.57, "gap_type": null, "least_direct_gap_eV": null, "sizes_of_the_largest_moments_within_atomic_spheres_μB": {"Cr": 2.64}}, "structure": {"cell": {"a": 5.783, "c": 27.567}, "sites": [["Ba", "6c", 0, 0, 0.29], ["Cr", "6c", 0, 0, 0.062], ["Cr", "6c", 0, 0, 0.4273], ["Cr", "9d", 0.5, 0, 0.5], ["O", "6c", 0, 0, 0.1291], ["O", "18h", 0.1599, 0.8401, 0.2052], ["O", "18h", 0.1627, 0.8373, 0.6184]], "relaxed_in": "r²SCAN+U (U = 1 eV on Cr)", "starting_structure": "a calculated one from the Materials Project"}, "ground_state": {"method": "r²SCAN+U", "program": "dft", "energy_above_hull_meV_per_atom": 33, "band_gap_eV": 0.0, "magnetic_order": "ferromagnetic", "kind_of_order_is_decided_in_this_method": false}, "notes_on_the_results": {"notes": ["By itself the majority spin has a gap of 0.57 eV, and the minority spin one of 4.25.", "The band edges were sought over the whole zone, but the least direct gap wasn't.", "HSE06's state is the lowest that the DFT code found in a search among other orbitals, spin states and valences, in the ground state's cell and magnetic order.", "It lies 1.1 meV per atom below the state that HSE06 reaches without a search, which over the whole zone has no gap, or one under 0.05 eV.", "So the result hangs on a very small difference in energy.", "Atoms of Cr whose moments are alike in size in r²SCAN+U, at about 2.28 μB, have from 2.14 to 2.54 μB in it.", "Its electrons have less symmetry than the structure, which wasn't relaxed in that state.", "A distortion would probably widen the gap.", "The search can miss a lower state, and doesn't try orders of the charges or orbitals that need a larger cell.", "The gap is from a k-mesh of 64 points, and changes by under 1% on one of 242.", "The structure was relaxed as a metal's, since r²SCAN+U leaves it no gap.", "The remaining notes are on the crystal's structure and ground state.", "The magnetic order is undecided, since the lowest states are too close to rank with confidence.", "The ground state's Fermi level lies about 0.3 eV below a gap of about 1.1 eV, with 1 hole between them for every 23 atoms.", "The crystal comes out as a metal with its U, which suits insulators: a U favours moments, and an order of charges or orbitals that would open a gap can be missed."]}, "run_times": {"this_property": ["HSE06 single point (23 atoms, 64 k-points, spin-polarised): 2.1 min on 16 vCPUs (Intel Xeon).", "HSE06 search for a lower state of the electrons (23 atoms, 64 k-points, spin-polarised): 68 min on 16 vCPUs (Intel Xeon).", "HSE06 single point with a search for the band edges (23 atoms, 64 k-points, spin-polarised): 6.3 min on 16 vCPUs (Intel Xeon).", "HSE06 single point with a search for the band edges, on a denser k-mesh (23 atoms, 242 k-points, spin-polarised): 25 min on 16 vCPUs (Intel Xeon).", "HSE06 single point, repeated for the band edges of the state without a search (23 atoms, 64 k-points, spin-polarised): 1.7 min on 16 vCPUs (Intel Xeon).", "HSE06 single point for the band edges of the state without a search (23 atoms, 64 k-points, spin-polarised): 6.4 min on 16 vCPUs (Intel Xeon).", "Together these used 29 vCPU-hours."]}}